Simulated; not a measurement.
{"what": "the Si 2p and O 1s XPS lines at a defect", "defect": "a dangling bond on Si, backed by two Si and one O", "place": "0.5 Å into the Si from interface 4, the lower (001) face of Si under SiO₂", "stack": "ZrO₂/SiO₂ on Si(001)", "series": ["XPS lines: the dangling bond left at site 114 in a stack of HfO₂/SiO₂ on Si(001), and in stacks of the same bonding, by the high-κ layer's share of Zr", "XPS lines: the dangling bonds of one stack, in a stack of ZrO₂/SiO₂ on Si(001)"], "model": "The clean cell has 289 atoms and is 10.9 × 10.9 Å in the plane. It repeats 16 Å of Si, 6 Å of amorphous SiO₂, 10 Å of amorphous ZrO₂ and 6 Å of amorphous SiO₂, with no vacuum. The cell is a periodic stack of 16 Å of Si(001), at its own r²SCAN lattice in the plane, and 10 Å of amorphous ZrO₂, of about 5.5 g/cm³, with 6 Å of amorphous SiO₂ between them on each side. The channel's two faces have 24 Si–O and 4 Si–H bonds, and 2 Si–Si between their own atoms. The film has just enough oxygen to close every shell. The learned potentials NEP89 and PET-MAD melted the film and cooled it over about 160 ps, with restraints that kept the faces' chosen bonds, the layers and a small dipole, and kept it from crystallising. It was chosen from several such quenches for a clean gap and a weak field in the channel, in r²SCAN, as HfO₂/SiO₂ on Si(001), whose elements were then changed. r²SCAN made and undid 12 defects in it, to let it settle, and relaxed its atoms and its period. A real interface has many local structures, and this is only one model.", "method": "XPS binding energies by ΔSCF in VASP 6.6.1, with plane waves to 420 eV and PAW potentials, in the screened hybrid HSE06, the meta-GGA r²SCAN and the GGA PBEsol, each self-consistent. A binding energy is the total energy with one core electron taken from one atom, less the ground state's, with the atoms held. The valence electrons relax about the hole. The hole is spherical and has no spin, and the other core electrons are frozen, so there are no multiplets, spin–orbit splittings, satellites or widths. The structures were relaxed beforehand in our DFT code's HSE06. The runs have the one k-point (¼, ¼, ¼). The electron leaves the cell, and the hole's periodic images are removed by this study's own solution of Komsa and Pasquarello's model, with the layers' calculated optical permittivities. That leaves a lone hole at its nearest interface, with the thick layer on each side going on for ever, and with any layer of under 8.5 Å between them as it is. No layer has free carriers. The defect has the lowest form that a search found near its site, from starts that were built by rule or proposed by learned potentials. It's named as it was built, and its bonds show what it became. Only a few of the added and near atoms have a hole. Most near ones were picked for a bond to an added atom or for the largest change of their potential in our DFT code, so they aren't typical. Each charge has the spin that a search for lower electronic states found in our DFT code, and keeps it with the hole. Of the charges that stayed at the defect, those given are up to three that HSE06 has lowest as the Fermi level crosses the gap of Si, with the one at its top, and the neutral one of a bare O vacancy. None under −4 was tried, and those over +4 only for some impurities and added protons. The defect's own images are removed by that model too, with static permittivities, and its cell is lined up with the clean stack at the far atoms. The PAW files are H, O, Si_GW and Zr_sv. VASP's warning from BRMIX comes once, as a charged cell's run starts from neutral atoms' densities, and is harmless there. Where mixing didn't settle, a run went on by direct minimisation, and any error from FEXCP is that first try's.", "known_errors": "Against measurements, this study's HSE06 values (r²SCAN's at metals) were off on average by 0.32 eV (28.4%) in 55 shifts of atoms at interfaces or defects (with the right sign in 50 of the 51 of 0.3 eV or more), 0.33 eV (12.1%) in 16 shifts between layers (with the right sign in 16 of the 16 of 0.3 eV or more) and 0.42 eV (42% of a typical shift of 1 eV) in 38 lines counted from another element's or from a metal's Fermi level. Our marks are 25% with nine right signs in ten for each of the first two groups, and 0.5 eV for the third. By those, the first misses. Without GeO₂'s values, whose miss led us to change Ge's PAW file, the first group was 0.29 eV (26.6%) off, and the first misses. 49 more measured values have no calculated one. A measured peak's assignment to a bonding is itself often inferred, and some were measured on another shell, as Ga's and Ge's 3d. Of the shifts in the first two groups, Si's 36 were 0.20 eV (10.8%) off; O's 12 were 0.50 eV (32.1%) off. As a test of the frozen core, HSE06's shifts between gas molecules were set against all-electron ΔSCF in PySCF: Si 2p was, on average over 5 shifts, 0.26 eV (12%) too large; O 1s was, on average over 15 shifts, 0.02 eV (1%) off. In r²SCAN, a cell of twice the area moved six shifts in three clean stacks by up to 0.04 eV (4% of a shift of 1 eV), and a 4 × 4 mesh of k-points by up to 0.01. A shift between two layers includes this model's interface dipole. Its error can only be judged from the band offsets, which have the functional's own error too. In our DFT code's HSE06 its barrier for holes from Si into amorphous SiO₂, as a mean over its interfaces, is 0.61 eV (14%) under the median of 4 laboratories' measurements. Over this study's defects the size checks average 0.02, 0.03 and 0.07 eV at charges 0, ±1 and ±2 (about 9, 3 and 6% of the initial-state changes), though far-reaching forms have none. At ±3 and ±4, where few have one, the correction for the defect's images averages 0.4 eV (25%). No higher charge has one, so those are the least sure. ", "notes": ["An unpaired electron splits the lines of the atoms that it lies on, and the values are of the mean.", "A hole and its periodic images can pull an empty level under the filled ones, and the lowest state then has electrons in that level, which sudden photoemission need not put there. Where that happened or was likely, or the run didn't settle, the value is instead that of the state which direct minimisation reaches from the ground state's orbitals, with no empty bands, of which VASP warns. That is so in r²SCAN and PBEsol for O212 in the clean stack, O196 in the clean stack and O142 in the clean stack.", "No value is given where it wasn't run, as r²SCAN's hole had drawn electrons into an empty level. That is so in HSE06 for Si4 in charge +1 and Si4 in charge 0.", "No value is given where the hole pulls an empty level under the filled ones, and draws electrons into it, which sudden photoemission need not do. That is so in r²SCAN and PBEsol for Si4 in charge +1, O110 in charge +1 and Si4 in charge 0, and in PBEsol for O110 in charge 0."], "conventions": "A shift is positive where the binding energy is higher, and counts from a layer's mean line in the clean stack: Si 2p from that of the Si and O 1s from that of the amorphous SiO₂ between interfaces 1 and 2. A mean line is that of the layer's regular inner atoms, with their mean initial state and the mean screening of up to three of them. A shift's initial-state part is that of the core's Kohn–Sham level in the ground state, and its final-state part is the rest, which comes from how the hole is screened. Each binding energy is calculated as a difference from the same line in a gas, and put on an absolute scale by the measured Si 2p at 107.3 eV in SiH₄ (as given in Ozaki, arXiv:1607.05544, 2016) and O 1s at 539.9 eV in H₂O (as given in Huang, J. Chem. Theory Comput., 20, 7990, 2024). A shift uses no measured value. The valence edge of Si is its bulk's, at the layer's middle in the clean stack, in each functional's own bands, and a crystal's includes spin–orbit coupling. Its distance from this cell's last filled level is our DFT code's, with r²SCAN's for PBEsol. A measurement from the Fermi level is higher by that level's height over the edge. An IAO charge is an atom's charge in our DFT code's intrinsic atomic orbitals, in HSE06, without the hole. Atoms keep their numbers in the clean stack. A depth counts from the plane that divides two layers, which an interface's own atoms can lie on either side of. Interface 1 is the upper (001) face of Si under SiO₂. Interface 2 is the first interface of SiO₂ with ZrO₂. Interface 3 is the second interface of SiO₂ with ZrO₂. Interface 4 is the lower (001) face of Si under SiO₂. Added atoms follow the last. A change is an atom's binding energy with the defect, less its own in the clean stack. Places in Å count from the defect's centre, with z across the layers. A size check is what a cell of twice the area, relaxed again, would add to a line's initial-state part, going by the potential at that atom in our DFT code's HSE06. The values don't include it.", "mean_lines_of_the_clean_stack": [{"line": "Si 2p", "layer": "Si", "inner_atoms": 64, "of_which_a_hole_counts_in_the_mean": 1, "shift_eV": "the zero", "Si 2p binding energy from the valence edge of Si, eV": {"HSE06": 99.13, "r²SCAN": 99.28, "PBEsol": 99.59}, "standard_deviation_of_their_initial_state_shifts_in_PBEsol_eV": 0.07, "slope_of_the_layer's_initial_state_shifts_along_z_in_PBEsol_eV_per_nm": 0.03, "part of the line that is screening by the other layers, in the continuum model, eV": 0.02}, {"line": "Si 2p", "layer": "amorphous SiO₂ between interfaces 1 and 2", "inner_atoms": 9, "of_which_a_hole_counts_in_the_mean": 3, "shift_eV": {"HSE06": 3.71, "r²SCAN": 3.8, "PBEsol": 3.41}, "Si 2p binding energy from the valence edge of Si, eV": {"HSE06": 102.83, "r²SCAN": 103.08, "PBEsol": 103.0}, "standard_deviation_of_their_initial_state_shifts_in_PBEsol_eV": 0.22, "slope_of_the_layer's_initial_state_shifts_along_z_in_PBEsol_eV_per_nm": -0.4, "part of the line that is screening by the other layers, in the continuum model, eV": -0.54}, {"line": "O 1s", "layer": "amorphous SiO₂ between interfaces 1 and 2", "inner_atoms": 14, "of_which_a_hole_counts_in_the_mean": 3, "shift_eV": "the zero", "O 1s binding energy from the valence edge of Si, eV": {"HSE06": 531.94, "r²SCAN": 532.26, "PBEsol": 532.42}, "standard_deviation_of_their_initial_state_shifts_in_PBEsol_eV": 0.15, "slope_of_the_layer's_initial_state_shifts_along_z_in_PBEsol_eV_per_nm": -0.4, "part of the line that is screening by the other layers, in the continuum model, eV": -0.54}, {"line": "O 1s", "layer": "amorphous ZrO₂", "inner_atoms": 27, "of_which_a_hole_counts_in_the_mean": 3, "shift_eV": {"HSE06": -1.53, "r²SCAN": -1.6, "PBEsol": -1.51}, "O 1s binding energy from the valence edge of Si, eV": {"HSE06": 530.4, "r²SCAN": 530.66, "PBEsol": 530.91}, "standard_deviation_of_their_initial_state_shifts_in_PBEsol_eV": 0.2, "slope_of_the_layer's_initial_state_shifts_along_z_in_PBEsol_eV_per_nm": 0.16, "part of the line that is screening by the other layers, in the continuum model, eV": 0.01}, {"line": "Si 2p", "layer": "amorphous SiO₂ between interfaces 3 and 4", "inner_atoms": 8, "of_which_a_hole_counts_in_the_mean": 3, "shift_eV": {"HSE06": 3.9, "r²SCAN": 3.99, "PBEsol": 3.58}, "Si 2p binding energy from the valence edge of Si, eV": {"HSE06": 103.03, "r²SCAN": 103.27, "PBEsol": 103.17}, "standard_deviation_of_their_initial_state_shifts_in_PBEsol_eV": 0.51, "slope_of_the_layer's_initial_state_shifts_along_z_in_PBEsol_eV_per_nm": -0.11, "part of the line that is screening by the other layers, in the continuum model, eV": -0.56}, {"line": "O 1s", "layer": "amorphous SiO₂ between interfaces 3 and 4", "inner_atoms": 16, "of_which_a_hole_counts_in_the_mean": 3, "shift_eV": {"HSE06": 0.04, "r²SCAN": 0.03, "PBEsol": 0.01}, "O 1s binding energy from the valence edge of Si, eV": {"HSE06": 531.98, "r²SCAN": 532.29, "PBEsol": 532.43}, "standard_deviation_of_their_initial_state_shifts_in_PBEsol_eV": 0.31, "slope_of_the_layer's_initial_state_shifts_along_z_in_PBEsol_eV_per_nm": -0.11, "part of the line that is screening by the other layers, in the continuum model, eV": -0.55}], "the_same_atoms_in_the_clean_stack": [{"atom": "Si4", "place": "0.5 Å into the Si from interface 4", "bonds_angstrom": {"H114": 1.487, "O110": 1.636, "Si10": 2.337, "Si15": 2.347}, "iao_charge": 0.7, "Si 2p shift, eV": {"HSE06": 1.06, "r²SCAN": 1.11, "PBEsol": 0.95}, "parts_of_PBEsol's_shift_eV": {"initial_state": 0.33, "final_state": 0.62}}, {"atom": "O110", "place": "at interface 4", "bonds_angstrom": {"Si3": 1.631, "Si4": 1.636}, "bond_angles_degrees": [148], "iao_charge": -0.9, "O 1s shift, eV": {"HSE06": -1.17, "r²SCAN": -1.15, "PBEsol": -1.12}, "parts_of_PBEsol's_shift_eV": {"initial_state": -0.14, "final_state": -0.98}}], "with_the_defect": [{"charge": "+1", "net_spin_moment_mu_B": 0, "Fermi levels at which our DFT code's HSE06 has it lowest of the charges that stayed at the defect, in eV over the valence edge of Si where that layer comes nearest, in a gap of 1.13 eV": [0.0, 0.25], "place": "1.0 Å into the Si from interface 4", "atoms_with_a_hole": [{"atom": "Si4", "which": "0.0 Å from the defect's centre", "place": "1.0 Å into the Si from interface 4", "bonds_angstrom": {"O110": 1.595, "Si10": 2.276, "Si15": 2.299}, "bond_angles_degrees": [110, 112, 131], "iao_charge": 0.85, "size_check_eV": -0.01}, {"atom": "O110", "which": "1.6 Å from the defect's centre", "place": "0.1 Å into the Si from interface 4", "bonds_angstrom": {"Si4": 1.595, "Si3": 1.671}, "bond_angles_degrees": [138], "iao_charge": -0.86, "O 1s shift, eV": {"HSE06": -0.45}, "change_eV": {"HSE06": 0.72}, "size_check_eV": -0.01}], "near_atoms_angstrom": {"Si4": [0.0, 0.0, 0.0], "O110": [-0.92, -1.0, -0.84], "Si10": [-1.18, 1.79, 0.77], "Si15": [1.78, -1.13, 0.92], "Si3": [-1.97, -2.26, -0.54], "Si19": [-2.42, 0.22, 2.1], "Si20": [0.38, -2.51, 2.25], "Si18": [0.36, 3.03, 2.1], "Si28": [-1.02, -1.09, 3.5], "Si23": [3.13, 0.33, 2.17], "Si11": [-3.72, -1.13, 0.62], "Si12": [-0.92, -3.83, 0.79], "Si7": [3.29, -2.31, -0.45], "O113": [-2.1, -2.96, -1.99], "Si1": [-2.39, 3.41, -0.54], "Si29": [1.7, 1.65, 3.49], "O117": [2.83, -2.89, -1.9]}, "PBEsol's initial-state changes of the near atoms' lines, with no hole, eV": {"Si4 2p": 1.32, "O110 1s": 0.93, "Si10 2p": 0.64, "Si15 2p": 0.59, "Si3 2p": 0.42, "Si19 2p": 0.49, "Si20 2p": 0.39, "Si18 2p": 0.29, "Si28 2p": 0.3, "Si23 2p": 0.27, "Si11 2p": 0.29, "Si12 2p": 0.26, "Si7 2p": 0.34, "O113 1s": 0.24, "Si1 2p": 0.34, "Si29 2p": 0.25, "O117 1s": 0.24}}, {"charge": "0", "net_spin_moment_mu_B": 1, "hirshfeld_spins_in_dft's_HSE06": {"Si4": 0.59}, "Fermi levels at which our DFT code's HSE06 has it lowest of the charges that stayed at the defect, in eV over the valence edge of Si where that layer comes nearest, in a gap of 1.13 eV": [0.26, 1.1], "place": "0.5 Å into the Si from interface 4", "atoms_with_a_hole": [{"atom": "Si4", "which": "0.0 Å from the defect's centre", "place": "0.5 Å into the Si from interface 4", "bonds_angstrom": {"O110": 1.64, "Si10": 2.335, "Si15": 2.343}, "bond_angles_degrees": [104, 104, 115], "iao_charge": 0.53, "size_check_eV": 0.0}, {"atom": "O110", "which": "1.6 Å from the defect's centre", "place": "at interface 4", "bonds_angstrom": {"Si3": 1.635, "Si4": 1.64}, "bond_angles_degrees": [149], "iao_charge": -0.89, "O 1s shift, eV": {"HSE06": -1.25, "r²SCAN": -1.24}, "change_eV": {"HSE06": -0.08, "r²SCAN": -0.08}, "size_check_eV": 0.0}], "near_atoms_angstrom": {"Si4": [0.0, 0.0, 0.0], "O110": [-1.09, -1.13, -0.48], "Si10": [-1.3, 1.55, 1.17], "Si15": [1.53, -1.22, 1.29], "Si3": [-2.1, -2.35, -0.09], "Si19": [-2.59, 0.13, 2.54], "Si20": [0.23, -2.61, 2.67], "Si18": [0.16, 2.87, 2.52], "Si23": [2.92, 0.17, 2.59], "Si7": [3.09, -2.43, 0.03], "Si1": [-2.52, 3.22, -0.05], "O113": [-2.3, -3.11, -1.51], "O115": [2.97, 2.65, -1.35], "Si11": [-3.87, -1.26, 1.08], "O155": [-1.77, -1.38, -3.6], "Si28": [-1.2, -1.22, 3.92], "Si12": [-1.08, -3.94, 1.25]}, "PBEsol's initial-state changes of the near atoms' lines, with no hole, eV": {"Si4 2p": 0.11, "O110 1s": 0.1, "Si10 2p": 0.07, "Si15 2p": 0.05, "Si3 2p": 0.02, "Si19 2p": 0.02, "Si20 2p": 0.0, "Si18 2p": 0.0, "Si23 2p": 0.0, "Si7 2p": 0.0, "Si1 2p": 0.0, "O113 1s": 0.02, "O115 1s": -0.02, "Si11 2p": 0.01, "O155 1s": 0.0, "Si28 2p": 0.0, "Si12 2p": 0.01}}, {"charge": "−1", "net_spin_moment_mu_B": 0, "Fermi levels at which our DFT code's HSE06 has it lowest of the charges that stayed at the defect, in eV over the valence edge of Si where that layer comes nearest, in a gap of 1.13 eV": [1.1, 1.13], "place": "0.1 Å into the Si from interface 4", "atoms_with_a_hole": [{"atom": "Si4", "which": "0.0 Å from the defect's centre", "place": "0.1 Å into the Si from interface 4", "bonds_angstrom": {"O110": 1.697, "Si10": 2.417, "Si15": 2.43}, "bond_angles_degrees": [94, 95, 99], "iao_charge": 0.2, "Si 2p shift, eV": {"HSE06": -0.56, "r²SCAN": -0.49, "PBEsol": -0.41}, "parts_of_PBEsol's_shift_eV": {"initial_state": -0.7, "final_state": 0.29}, "change_eV": {"HSE06": -1.63, "r²SCAN": -1.6, "PBEsol": -1.37}, "parts_of_PBEsol's_change_eV": {"initial_state": -1.03, "final_state": -0.34}, "size_check_eV": -0.01}, {"atom": "O110", "which": "1.7 Å from the defect's centre", "place": "at interface 4", "bonds_angstrom": {"Si3": 1.608, "Si4": 1.697}, "bond_angles_degrees": [160], "iao_charge": -0.9, "O 1s shift, eV": {"HSE06": -2.25, "r²SCAN": -2.18, "PBEsol": -2.02}, "parts_of_PBEsol's_shift_eV": {"initial_state": -0.81, "final_state": -1.21}, "change_eV": {"HSE06": -1.08, "r²SCAN": -1.03, "PBEsol": -0.9}, "parts_of_PBEsol's_change_eV": {"initial_state": -0.67, "final_state": -0.23}, "size_check_eV": -0.01}], "near_atoms_angstrom": {"Si4": [0.0, 0.0, 0.0], "O110": [-1.2, -1.2, -0.1], "Si10": [-1.28, 1.39, 1.51], "Si15": [1.36, -1.19, 1.62], "Si3": [-2.17, -2.4, 0.34], "Si7": [2.98, -2.47, 0.49], "Si19": [-2.63, 0.08, 2.94], "O155": [-1.86, -1.48, -3.15], "O115": [2.92, 2.6, -0.91], "Si18": [0.06, 2.76, 2.92], "Si1": [-2.56, 3.1, 0.4], "Si20": [0.19, -2.64, 3.06], "Si23": [2.81, 0.07, 2.99], "O113": [-2.42, -3.22, -1.06], "O117": [2.6, -3.1, -0.98], "O152": [0.96, 3.37, -2.48], "O109": [-1.34, 4.15, 0.12]}, "PBEsol's initial-state changes of the near atoms' lines, with no hole, eV": {"Si4 2p": -1.03, "O110 1s": -0.67, "Si10 2p": -0.48, "Si15 2p": -0.47, "Si3 2p": -0.37, "Si7 2p": -0.3, "Si19 2p": -0.32, "O155 1s": 0.04, "O115 1s": -0.17, "Si18 2p": -0.29, "Si1 2p": -0.31, "Si20 2p": -0.32, "Si23 2p": -0.28, "O113 1s": -0.15, "O117 1s": -0.22, "O152 1s": -0.15, "O109 1s": -0.24}}], "agreement_of_the_functionals_on_the_changes": {"margin": 0.1, "all methods": {"on_each_atom's_sign": {"agree": 2, "disagree": 0, "too_close_to_tell": 1}, "on_each_pair's_order": {"agree": 3, "disagree": 0}}, "r²SCAN against HSE06": {"on_each_atom's_sign": {"agree": 2, "disagree": 0, "too_close_to_tell": 1}, "on_each_pair's_order": {"agree": 3, "disagree": 0}, "mean_difference": 0.0267, "mean_absolute_difference_as_percent_of_the_mean_size": 2.9, "mean_absolute_difference_in_changes_between_atoms_as_percent_of_their_mean_size": 3.2}, "PBEsol against HSE06": {"on_each_atom's_sign": {"agree": 2, "disagree": 0}, "on_each_pair's_order": {"agree": 1, "disagree": 0}, "mean_difference": 0.22, "mean_absolute_difference_as_percent_of_the_mean_size": 16.2, "mean_absolute_difference_in_changes_between_atoms_as_percent_of_their_mean_size": 14.5}}, "median minutes for one hole on 32 CPUs, with each functional starting from the last one's orbitals": {"PBEsol": 7.0, "r²SCAN": 9.3, "HSE06": 53.3}, "run_times": ["single points of the ground state in VASP, in PBEsol, then r²SCAN, then HSE06, 4 runs (288 to 289 atoms): 2,953 to 10,012 s each on 32 vCPUs (AMD EPYC, Intel Xeon).", "single points with a core hole in VASP, in PBEsol, then r²SCAN, then HSE06, 22 runs (288 to 289 atoms): 2,375 to 17,161 s each on 32 vCPUs (AMD EPYC, Intel Xeon).", "single points with a core hole and no empty bands in VASP, from PBEsol's ground state, in PBEsol, then r²SCAN, 4 runs (288 to 289 atoms): 620 to 2,385 s each on 32 vCPUs (AMD EPYC, Intel Xeon).", "single points with a core hole in VASP, in PBEsol, then r²SCAN, 2 runs (288 atoms): 963 to 1,352 s each on 32 vCPUs (AMD EPYC, Intel Xeon)."]}